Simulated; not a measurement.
{"series": "Exchange of X in SiMeX3 with HF, in the gas", "what_changes": "the ligand X", "about": "These values are gathered from the members' own records, and the series may have further members that aren't given here. A pair of members is compared in the methods that have both. The methods disagree on it if two put it in opposite orders, each by more than any stated margin, and it's otherwise too close to tell if one is within that margin. Signs are counted likewise. A percentage is null where the mean size is within the margin. Agreement between methods doesn't show that they're right.", "quantities": [{"quantity": "the reaction's enthalpy at 298 K, in kJ/mol", "methods_and_checks": ["Single points, in Gaussian bases, on PBE0-D3(BJ) structures, with shared vibrational and spin–orbit terms. CCSD(T) is in a triple-zeta basis, with MP2's correction to quadruple zeta. A member may never have been made. The check that follows covers only the members that are marked as within it. On 30 measured exchange enthalpies (nearly all the mean, per ligand, of replacing all of a centre's halides, methyls or hydrides with HF or water), ωB97M-V is off by a mean of 5 kJ/mol (11%), and passes the marks that were set beforehand."], "members": [{"member": "SiH3Me (X = H)", "note": "It's within the check.", "ωB97M-V": -123.5, "PBE0-D3(BJ)": -113.2, "r²SCAN-D4": -128.2, "ωB97M(2)": -122.1, "CCSD(T)": -123.8}, {"member": "SiMeCl3 (X = Cl)", "note": "It's within the check.", "ωB97M-V": -49.8, "PBE0-D3(BJ)": -41.6, "r²SCAN-D4": -52.2, "ωB97M(2)": -50.0, "CCSD(T)": -51.7}, {"member": "SiMe(NMe2)3 (X = NMe2, dimethylamido)", "ωB97M-V": -92.8, "PBE0-D3(BJ)": -88.8, "r²SCAN-D4": -99.5, "ωB97M(2)": -92.5, "CCSD(T)": -91.7}, {"member": "SiMe(OMe)3 (X = OMe, methoxo)", "ωB97M-V": -42.7, "PBE0-D3(BJ)": -41.6, "r²SCAN-D4": -45.5, "ωB97M(2)": -41.9, "CCSD(T)": -41.0}], "agreement": {"margin": 4.0, "all methods": {"on_each_member's_sign": {"agree": 4, "disagree": 0}, "on_each_pair's_order": {"agree": 5, "disagree": 0, "too_close_to_tell": 1}}, "PBE0-D3(BJ) against ωB97M-V": {"on_each_member's_sign": {"agree": 4, "disagree": 0}, "on_each_pair's_order": {"agree": 5, "disagree": 0, "too_close_to_tell": 1}, "mean_difference": 5.9, "mean_absolute_difference_as_percent_of_the_mean_size": 7.6, "mean_absolute_difference_in_changes_between_members_as_percent_of_their_mean_size": 11.1}, "r²SCAN-D4 against ωB97M-V": {"on_each_member's_sign": {"agree": 4, "disagree": 0}, "on_each_pair's_order": {"agree": 6, "disagree": 0}, "mean_difference": -4.15, "mean_absolute_difference_as_percent_of_the_mean_size": 5.4, "mean_absolute_difference_in_changes_between_members_as_percent_of_their_mean_size": 5.2}, "ωB97M(2) against ωB97M-V": {"on_each_member's_sign": {"agree": 4, "disagree": 0}, "on_each_pair's_order": {"agree": 6, "disagree": 0}, "mean_difference": 0.575, "mean_absolute_difference_as_percent_of_the_mean_size": 0.9, "mean_absolute_difference_in_changes_between_members_as_percent_of_their_mean_size": 1.9}, "CCSD(T) against ωB97M-V": {"on_each_member's_sign": {"agree": 4, "disagree": 0}, "on_each_pair's_order": {"agree": 6, "disagree": 0}, "mean_difference": 0.15, "mean_absolute_difference_as_percent_of_the_mean_size": 1.6, "mean_absolute_difference_in_changes_between_members_as_percent_of_their_mean_size": 4.3}}}, {"quantity": "the saddle point's enthalpy over the separate reactants at 298 K, in kJ/mol", "methods_and_checks": ["Single points, in Gaussian bases, on PBE0-D3(BJ) structures, with shared vibrational and spin–orbit terms. CCSD(T) is in a triple-zeta basis, with MP2's correction to quadruple zeta. A member may never have been made. The check that follows covers only the members that are marked as within it. A check on 9 measured activation energies (of β-hydride elimination from alkyls of B, Al and Ga, and of the decay of SiH4, Si2H6 and GeH4) missed its marks, as only 5 gave a saddle in PBE0. With ωB97M-V added for such saddles, 9 of the same cases give one, and ωB97M-V is off by a mean of 10 kJ/mol (6.3%), and most on Si2H6, whose saddle lies under its products. Its changes between like molecules are 83% off, and too few are clear for a verdict. Any complex of the two reactants isn't calculated here. Where a Lewis acid meets a base such as NH3 or H2O, the barrier from their complex can be higher by 100 kJ/mol or more."], "members": [{"member": "SiH3Me (X = H)", "ωB97M-V": 119.5, "PBE0-D3(BJ)": 114.6, "r²SCAN-D4": 103.4, "ωB97M(2)": 127.1, "CCSD(T)": 132.9}, {"member": "SiMeCl3 (X = Cl)", "ωB97M-V": 113.6, "PBE0-D3(BJ)": 112.2, "r²SCAN-D4": 102.2, "ωB97M(2)": 122.3, "CCSD(T)": 126.6}, {"member": "SiMe(NMe2)3 (X = NMe2, dimethylamido)", "ωB97M-V": 16.2, "PBE0-D3(BJ)": 19.0, "r²SCAN-D4": 9.5, "ωB97M(2)": 18.4, "CCSD(T)": 24.4}, {"member": "SiMe(OMe)3 (X = OMe, methoxo)", "ωB97M-V": 48.1, "PBE0-D3(BJ)": 49.6, "r²SCAN-D4": 40.4, "ωB97M(2)": 53.5, "CCSD(T)": 58.7}], "agreement": {"margin": 4.0, "all methods": {"on_each_member's_sign": {"agree": 4, "disagree": 0}, "on_each_pair's_order": {"agree": 5, "disagree": 0, "too_close_to_tell": 1}}, "PBE0-D3(BJ) against ωB97M-V": {"on_each_member's_sign": {"agree": 4, "disagree": 0}, "on_each_pair's_order": {"agree": 5, "disagree": 0, "too_close_to_tell": 1}, "mean_difference": -0.5, "mean_absolute_difference_as_percent_of_the_mean_size": 3.6, "mean_absolute_difference_in_changes_between_members_as_percent_of_their_mean_size": 6.9}, "r²SCAN-D4 against ωB97M-V": {"on_each_member's_sign": {"agree": 4, "disagree": 0}, "on_each_pair's_order": {"agree": 5, "disagree": 0, "too_close_to_tell": 1}, "mean_difference": -10.5, "mean_absolute_difference_as_percent_of_the_mean_size": 14.1, "mean_absolute_difference_in_changes_between_members_as_percent_of_their_mean_size": 8.5}, "ωB97M(2) against ωB97M-V": {"on_each_member's_sign": {"agree": 4, "disagree": 0}, "on_each_pair's_order": {"agree": 6, "disagree": 0}, "mean_difference": 5.97, "mean_absolute_difference_as_percent_of_the_mean_size": 8.0, "mean_absolute_difference_in_changes_between_members_as_percent_of_their_mean_size": 5.8}, "CCSD(T) against ωB97M-V": {"on_each_member's_sign": {"agree": 4, "disagree": 0}, "on_each_pair's_order": {"agree": 6, "disagree": 0}, "mean_difference": 11.3, "mean_absolute_difference_as_percent_of_the_mean_size": 15.2, "mean_absolute_difference_in_changes_between_members_as_percent_of_their_mean_size": 4.8}}}]}